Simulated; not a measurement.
{"formula": "SbS2", "space_group": "C2/m", "property": "surface energy and band edges", "of": {"face": "(3 1 0)", "termination": "S, with Sb at 0.23 Å beneath it as cut"}, "method": {"name": "r²SCAN+rVV10 on a slab, with HSE06 for the band edges that are marked so", "program": "dft", "known_error": "In our tests on ten faces, ionisation energies were on average 0.4 eV off in HSE06 and 0.8 in r²SCAN, and up to 1.1 and 1.7 too low (MgO), and seven faces' affinities 0.3 and 0.4 eV off on average, and up to 0.9 and 1.2; the surface energy is untested."}, "notes": ["Layers, chains or molecules can stay where the learned potential left them, with forces under the limit, so the outer atoms' moves are unsure.", "The cut breaks 8.3 Sb–S (2.72 to 2.80 Å) bonds per nm², for the two new faces together.", "The slab is bare and stoichiometric. A learned potential (PET-OMat) chose its cut and starting positions, from which r²SCAN+rVV10 relaxed it, with its middle held. A reconstruction may have been missed.", "The values leave out spin–orbit coupling.", "The remaining notes are on the crystal's structure and ground state.", "Without spin–orbit coupling, a narrow gap in r²SCAN+rVV10 of a compound of Sb, Te, Hg or Tl can be too wide as well as too narrow."], "structure": {"cell": {"a": 13.69, "b": 3.926, "c": 5.507, "beta": 109.3}, "sites": [["Sb", "4i", 0.1413, 0, 0.2554], ["S", "4i", 0.2185, 0, 0.7258], ["S", "4i", 0.4944, 0, 0.6824]], "relaxed_in": "r²SCAN+rVV10", "starting_structure": "a calculated one from the Alexandria database", "slab": {"atoms": 42, "thickness_A": 20.3, "surface_cell": {"a": 5.51, "b": 9.03, "gamma": 104.5}}}, "values": {"surface_energy_J_per_m2": 0.31, "ionisation_energy_eV": 5.45, "electron_affinity_eV": 4.53, "ionisation_energy_hse06_eV": 5.63, "electron_affinity_hse06_eV": 4.29, "gap_at_face_eV": 0.91, "tensile_surface_stress_averaged_over_directions_N_per_m": -0.5, "outer_atoms_move_out_from_slab_middle_A": {"S": 0.1}}, "ground_state": {"method": "r²SCAN+rVV10", "program": "dft", "energy_above_hull_meV_per_atom": 27, "magnetic_order": "none"}, "notes_on_the_results": {"notes": ["The remaining notes are on the crystal's structure and ground state.", "Another structure of this formula, one built by analogy with a form of BiS₂, in space group C2/m too but with its atoms arranged differently, lies 20 meV per atom below the crystal."]}, "run_times": {"this_property": ["The learned potential PET-OMat, first guess at the structure, which DFT may not use (6 atoms): 8 s on 4 vCPUs (AMD EPYC).", "The learned potential PET-OMat, screening and relaxations of candidate slabs, 3 runs (at most 128 atoms): from 55 s (1 face) to 3.5 min (13 faces) on 16 vCPUs, summing to 5.5 min.", "r²SCAN+rVV10 relaxation in a fixed cell, 6 runs (cell with vacuum): from 10 s (18 atoms, 15 k-points, 5 steps) to 27 s (42 atoms, 9 k-points, 7 steps) on 16 vCPUs (AMD EPYC), summing to 1.7 min.", "r²SCAN+rVV10 single point, 6 runs: from 6 s (6 atoms, 90 k-points) to 25 s (30 atoms, 4 k-points, cell with vacuum) on 4 vCPUs (AMD EPYC), summing to 73 s.", "r²SCAN+rVV10 single point, 6 runs (cell with vacuum): from 8 s (30 atoms, 6 k-points) to 17 s (42 atoms, 9 k-points) on 16 vCPUs (AMD EPYC), summing to 78 s.", "r²SCAN+rVV10 single point with band energies, 3 runs (cell with vacuum): from 18 s (24 atoms, 18 k-points, bands at 35 k-points) to 36 s (42 atoms, 12 k-points, bands at 22 k-points) on 16 vCPUs (AMD EPYC), summing to 85 s.", "r²SCAN+rVV10 single point with band energies, 2 runs (6 atoms, bands at 1 k-point): 6 s (135 k-points) and 6 s (48 k-points) on 4 vCPUs (AMD EPYC).", "HSE06 single point with band energies (6 atoms, 135 k-points, bands at 8 k-points): 19 s on 16 vCPUs (AMD EPYC).", "HSE06 single point, 3 runs (cell with vacuum): from 4.1 min (18 atoms, 8 k-points) to 7.8 min (30 atoms, 6 k-points) on 16 vCPUs (AMD EPYC), summing to 18 min.", "Together these used 7.7 vCPU-hours.", "These runs were for 3 cuts of its faces together."]}}